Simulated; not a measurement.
{"formula": "Zr3GeO8", "space_group": "I-42m", "property": "core-level shift in X-ray photoemission", "of": {"line": "Zr 3d", "reference": "zirconium, in space group 194"}, "method": {"name": "r²SCAN without spin–orbit coupling, with a core electron taken out of one atom in a supercell of 96 atoms, and the valence electrons relaxed (ΔSCF). Our own script subtracts the reference crystal's result", "program": "VASP 6.6.1, with our DFT code and pydefect 0.10.1 for a charged supercell's images", "known_error": "In our tests on 16 lines of oxides with a gap, 11 shifts were 0.4 to 1.5 eV above the measured ones, by 1.1 on average, and the others, which were Ti's and those of the narrow-gap Bi₂O₂Se, were up to 0.8 below them."}, "notes": ["The hole leaves the supercell charged. The screening part includes a correction of +0.42 eV for its periodic images, with the electrons' permittivity of 4.5 to 4.9 that our DFT code gives in r²SCAN.", "Counted from the valence band's top, as the known error's measurements of such crystals are too, a shift tells as much of that top as of the atom's charge. Counted from the Fermi level, as most spectra are, the line would lie higher by up to that top's real distance from the conduction band. The top is r²SCAN's, whose error differs between kinds of state, so a small shift between two crystals with unlike tops may be the functional's.", "The sites of Zr are numbered as the structure lists them, and a value without a site is the mean over its atoms.", "A positive shift is a higher binding energy than the reference's. The initial-state part is from the level's depth in the ground state, and the screening part is positive where the hole is screened less well than in the reference. Satellites, vibrations and surfaces are left out.", "The level's depth is from the crystal's own cell, and the screening part from two runs of the supercell with the same settings, with the hole and without. There the hole's atom is a species of its own, and the others may have softer PAW files.", "The reference was calculated at its measured structure.", "The remaining notes are on the crystal's structure and ground state.", "The gap in r²SCAN is typically 20 to 30% too narrow, by our tests."], "values": {"binding_energy_from_the_valence_band_top_eV": 179.7, "binding_energy_shift_eV": 0.9, "initial_state_part_eV": -1.18, "screening_part_eV": 2.08, "binding_energy_from_the_valence_band_top_by_site_eV": {"Zr1": 180.0, "Zr2": 179.55}, "binding_energy_shift_by_site_eV": {"Zr1": 1.2, "Zr2": 0.75}, "initial_state_part_by_site_eV": {"Zr1": -0.87, "Zr2": -1.33}, "screening_part_by_site_eV": {"Zr1": 2.07, "Zr2": 2.08}, "counted_from": "the valence band's top", "reference_counted_from": "the Fermi level"}, "structure": {"cell": {"a": 5.015, "c": 10.493}, "sites": [["Zr", "2a", 0, 0, 0], ["Zr", "4d", 0, 0.5, 0.25], ["Ge", "2b", 0, 0, 0.5], ["O", "8i", 0.1961, 0.1961, 0.1598], ["O", "8i", 0.2132, 0.2132, 0.4113]], "relaxed_in": "r²SCAN", "starting_structure": "a measured one from the Crystallography Open Database"}, "ground_state": {"method": "r²SCAN", "program": "our DFT code", "energy_above_hull_meV_per_atom": 2, "magnetic_order": "none"}, "run_times": {"this_property": ["Our DFT code, r²SCAN DFPT permittivity and Born charges with their ground state (12 atoms, 75 k-points, 75-point k-mesh for the density and further k-points of its own for the field's response): 16 s on 4 vCPUs (AMD EPYC).", "pydefect, image-charge correction: 2 s on 4 vCPUs (AMD EPYC).", "Its runs, timed or not, include those on its reference."]}}